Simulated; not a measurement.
{"material": "amorphous SiO₂/largely crystalline HfO₂ with an oxide layer of 75% Ti and 25% Ce", "family": "dipole layers between amorphous silica and largely crystalline hafnia", "design": {"dopant": "Ti", "codopant": "Ce", "share": 25}, "added_cations_1e14_per_cm2": {"Ce": 1.81, "Ti": 5.44}, "method": "Learned potentials made this structure. NEP89 quenched the two films, and PET-MAD relaxed them, and then, with every mass set to 25 u, melted the middle of the stack at 5000 K, held it at 3200 K for 4.5 ps, cooled it to 1400 K in 9 ps and then to 100 K, and relaxed it. r²SCAN at 500 eV (PAW, Γ point, dipole correction) then relaxed it for up to 12 steps, towards 0.12 eV/Å. Atoms tagged 0 stayed where the potentials put them, and those tagged 2 moved as one body. The undoped stacks' and crystalline oxides' values were calculated beforehand in the DFT code, with the same PAW files. A threshold shift is the vacuum step of a blank, which is the same stack with a layer of HfO₂, less this stack's.", "check_against_measurements": "This method missed its check: for six elements, differences between mean shifts were 0.32 V off, where 0.25 was allowed and predicting no change gives 0.44. That supports a large change's direction, and not its size. The other quantities are unchecked. No measured shift was compared for Ce. Measured with Ti alone, in other stacks: about +0.25 V for 1 nm of its oxide (Maeng et al., Applied Physics Letters 96, 082905, 2010).", "limits": "There is no silicon channel, gate metal or fixed charge, and the layer was put at the interface by hand. The potentials have no explicit long-range electrostatics. PET-MAD's energies favour large dipoles more than r²SCAN's do, so it probably exaggerates differences between layers. The slab's free faces can set its gap. The melt's height is fixed by an assumed volume for each oxide, which the added thickness mostly repeats.", "note": "This is one small glass. Its step scatters from glass to glass by 0.6 to 1.2 V, depending on the layer, so only the mean of many is a prediction. A state's shares are as the DFT code divides it among the atoms, and another division would give other shares.", "zero_of_the_shifts": "The blank only adds HfO₂ to HfO₂, which should shift nothing, yet its vacuum step lies 0.26 ± 0.05 V from that of the stack with no layer, for an unknown cause. So the zero of these shifts is unsure by about that much, and those from the blank were mostly more negative than the measured ones.", "threshold_shift_of_all_cells_V": {"mean": -0.278, "standard_error": 0.061, "cells": 122, "mean_from_the_stack_with_no_layer": -0.015}, "r2SCAN": {"vacuum_step_hafnia_less_silica_eV": -1.212, "slab_gap_eV": 1.402, "highest_filled_state_shares": {"Si": 0.0, "O": 0.95, "Hf": 0.05, "Ti": 0.0, "Ce": 0.0}, "lowest_empty_state_shares": {"Si": 0.0, "O": 0.05, "Hf": 0.0, "Ti": 0.0, "Ce": 0.95}, "threshold_shift_V": -0.566, "largest_force_left_eV_per_angstrom": 0.111, "dopants": {"Ce": {"effective_coordination_number": 5.09, "oxygen_bond_angstrom": 2.239, "share_of_its_oxygens_on_Si": 0.27, "share_of_its_oxygens_on_Hf": 0.55}, "Ti": {"effective_coordination_number": 4.22, "oxygen_bond_angstrom": 1.857, "share_of_its_oxygens_on_Si": 0.32, "share_of_its_oxygens_on_Hf": 0.32}}, "Si_O_Si_bridges": 43, "oxygens_on_one_Si": 10, "O_O_bonds": 0}, "structure_from_the_learned_potentials": {"cell_angstrom": [10.5, 10.5, 29.0], "elements": "Si O O Si O O O O O O O O O O Si O O O O Si O Si O Si O O O Si O O Si O Si Si O O O O O Si O O Si Si Si Si Si O O O O O O Si Si O O O Si Si Si Si O O O O O O Si Si O O O O O Hf O O Hf Hf O O O Hf Hf O Hf O Hf O O Hf O O O O O O O O O O Hf Hf O Hf O Hf Hf Hf O O Hf O O O O O O O O Hf O O O O O O Hf O O Hf O Hf Hf O Hf O Hf Hf Hf O O O O O O Ti O Ti Ti O O O O O O O Ti Ce Ti O O O Ti O O Ce", "tags": "011000001100101101111111010100100110011011101011111001101100001100000110122221121212221222111222221221211121111121112211121121211222111122212122111111111111111111111111", "positions_angstrom": [[5.218, 5.362, 8.017], [1.941, 4.598, 18.268], [8.011, 3.768, 9.325], [4.324, 3.213, 6.128], [1.137, 1.319, 5.944], [6.629, 0.207, 6.146], [0.399, 10.289, 8.098], [4.559, 6.758, 7.458], [1.676, 5.294, 9.527], [1.461, 1.083, 12.226], [2.836, 3.386, 5.486], [2.194, 7.564, 6.674], [0.812, 7.947, 9.868], [7.838, 1.337, 8.263], [1.534, 3.64, 9.278], [9.667, 5.841, 10.067], [4.456, 1.588, 6.257], [9.259, 9.527, 9.952], [2.273, 7.722, 13.734], [9.787, 0.321, 16.042], [5.496, 5.292, 9.563], [4.206, 9.99, 9.468], [3.12, 0.476, 10.137], [5.655, 5.702, 12.456], [0.028, 6.51, 5.525], [9.902, 1.278, 17.399], [10.154, 7.907, 7.679], [0.694, 6.382, 10.358], [5.563, 3.87, 5.252], [4.366, 4.037, 7.55], [0.122, 1.314, 13.142], [4.326, 9.26, 6.305], [7.028, 4.199, 5.954], [9.374, 4.594, 9.07], [5.902, 7.115, 11.683], [3.38, 8.829, 8.67], [7.637, 2.713, 6.162], [5.05, 9.374, 10.707], [7.482, 1.782, 19.479], [1.472, 2.885, 6.222], [3.963, 1.701, 12.327], [5.426, 8.834, 13.455], [5.944, 8.71, 11.883], [0.607, 7.782, 6.356], [1.242, 6.482, 13.555], [0.201, 0.11, 6.476], [8.602, 10.365, 11.203], [4.52, 4.69, 11.765], [9.582, 0.265, 12.42], [6.862, 4.735, 11.821], [7.839, 2.753, 13.821], [1.792, 2.91, 7.814], [9.182, 0.542, 6.165], [5.72, 4.177, 10.73], [7.472, 2.243, 9.571], [9.522, 5.233, 7.575], [5.955, 2.691, 10.097], [2.358, 2.894, 10.445], [10.381, 8.952, 8.911], [7.81, 1.194, 6.662], [5.103, 0.162, 6.698], [3.623, 8.076, 7.244], [10.436, 3.415, 9.413], [8.046, 1.316, 10.739], [5.194, 0.178, 8.306], [0.514, 9.245, 5.641], [6.644, 5.122, 7.249], [0.252, 3.848, 5.749], [9.777, 5.136, 5.988], [2.711, 1.548, 11.301], [10.355, 2.921, 13.199], [8.309, 4.967, 5.266], [5.432, 2.204, 18.055], [5.499, 8.473, 21.923], [5.5, 5.754, 21.739], [2.002, 7.009, 23.321], [2.001, 5.755, 21.739], [7.369, 7.085, 19.668], [9.084, 5.873, 19.544], [5.497, 1.753, 23.312], [2.158, 2.145, 17.973], [3.747, 0.46, 23.677], [3.699, 4.469, 16.424], [7.248, 9.591, 22.209], [0.249, 4.346, 22.227], [1.996, 3.228, 21.93], [3.678, 8.541, 18.273], [7.246, 2.901, 23.747], [8.996, 1.753, 23.315], [8.999, 3.232, 21.934], [5.443, 9.841, 18.102], [3.745, 3.376, 18.392], [3.279, 10.325, 14.546], [7.248, 8.155, 23.743], [1.992, 0.505, 21.726], [9.003, 5.76, 21.745], [8.996, 0.506, 21.726], [2.001, 8.475, 21.923], [8.892, 9.528, 18.387], [0.247, 2.9, 23.748], [5.497, 0.502, 21.725], [5.636, 4.747, 18.065], [3.749, 4.343, 22.219], [2.05, 0.735, 19.55], [0.244, 4.611, 20.09], [5.511, 6.01, 19.684], [3.75, 8.157, 23.742], [1.935, 6.052, 19.625], [7.173, 3.378, 18.32], [0.385, 3.268, 18.233], [7.111, 9.86, 20.109], [3.852, 4.611, 20.04], [5.5, 7.007, 23.322], [0.454, 3.757, 16.131], [3.732, 7.149, 19.819], [8.39, 8.512, 14.193], [7.246, 0.459, 23.682], [3.752, 5.712, 23.694], [7.648, 3.142, 16.369], [5.242, 2.871, 14.761], [8.154, 0.374, 15.621], [3.75, 9.592, 22.205], [7.212, 4.592, 20.082], [2.647, 2.391, 14.785], [7.25, 5.712, 23.699], [3.749, 9.85, 20.018], [9.0, 8.478, 21.931], [0.34, 9.833, 20.012], [9.136, 0.602, 19.588], [5.499, 3.228, 21.928], [0.257, 5.713, 23.702], [1.996, 1.753, 23.314], [0.237, 1.888, 19.755], [5.469, 0.739, 19.576], [7.098, 8.634, 18.397], [5.448, 7.266, 18.036], [0.251, 9.594, 22.207], [0.244, 0.459, 23.682], [9.002, 7.01, 23.327], [0.313, 8.586, 18.206], [7.249, 4.346, 22.224], [9.049, 4.282, 18.241], [3.747, 2.901, 23.743], [0.254, 8.156, 23.741], [10.256, 9.257, 16.265], [7.93, 5.881, 15.443], [1.98, 7.351, 17.999], [2.205, 3.956, 15.443], [9.348, 7.076, 17.534], [8.973, 7.347, 15.622], [6.834, 2.063, 15.091], [7.13, 8.334, 16.305], [1.982, 5.133, 14.096], [10.352, 6.513, 14.473], [0.084, 0.892, 14.733], [5.358, 5.974, 14.006], [3.754, 1.886, 19.897], [4.038, 7.999, 16.071], [3.696, 8.654, 14.415], [5.412, 5.979, 16.099], [7.076, 9.469, 14.866], [7.383, 9.451, 11.789], [2.056, 9.852, 18.058], [5.848, 0.49, 14.63], [4.134, 1.506, 14.137], [0.932, 6.324, 11.959], [0.164, 7.144, 19.766], [9.26, 4.076, 14.637]]}, "structure_after_r2SCAN": {"cell_angstrom": [10.5, 10.5, 29.0], "elements": "Si O O Si O O O O O O O O O O Si O O O O Si O Si O Si O O O Si O O Si O Si Si O O O O O Si O O Si Si Si Si Si O O O O O O Si Si O O O Si Si Si Si O O O O O O Si Si O O O O O Hf O O Hf Hf O O O Hf Hf O Hf O Hf O O Hf O O O O O O O O O O Hf Hf O Hf O Hf Hf Hf O O Hf O O O O O O O O Hf O O O O O O Hf O O Hf O Hf Hf O Hf O Hf Hf Hf O O O O O O Ti O Ti Ti O O O O O O O Ti Ce Ti O O O Ti O O Ce", "tags": "011000001100101101111111010100100110011011101011111001101100001100000110122221121212221222111222221221211121111121112211121121211222111122212122111111111111111111111111", "positions_angstrom": [[5.218, 5.362, 8.017], [2.281, 4.573, 17.791], [8.052, 3.784, 9.306], [4.324, 3.213, 6.128], [1.137, 1.319, 5.944], [6.629, 0.207, 6.146], [0.399, 10.289, 8.098], [4.559, 6.758, 7.458], [1.713, 5.347, 9.405], [1.671, 1.05, 12.102], [2.836, 3.386, 5.486], [2.194, 7.564, 6.674], [0.844, 7.99, 9.852], [7.838, 1.337, 8.263], [1.577, 3.687, 9.245], [9.721, 5.874, 10.057], [4.456, 1.588, 6.257], [9.223, 9.51, 9.903], [2.359, 7.895, 13.564], [10.044, 0.29, 15.774], [5.509, 5.287, 9.546], [4.206, 10.004, 9.424], [3.14, 0.545, 9.998], [5.785, 5.781, 12.262], [0.028, 6.51, 5.525], [10.184, 1.233, 17.132], [10.154, 7.907, 7.679], [0.76, 6.411, 10.279], [5.563, 3.87, 5.252], [4.366, 4.037, 7.55], [0.322, 1.33, 12.948], [4.326, 9.26, 6.305], [7.028, 4.199, 5.954], [9.413, 4.614, 9.076], [6.069, 7.173, 11.463], [3.38, 8.829, 8.67], [7.637, 2.713, 6.162], [5.061, 9.435, 10.67], [7.825, 1.737, 19.123], [1.472, 2.885, 6.222], [4.17, 1.754, 12.12], [5.524, 8.81, 13.314], [6.021, 8.752, 11.754], [0.607, 7.782, 6.356], [1.45, 6.565, 13.412], [0.201, 0.11, 6.476], [8.672, 10.417, 11.143], [4.61, 4.725, 11.729], [9.748, 0.283, 12.28], [6.957, 4.76, 11.683], [8.092, 2.783, 13.488], [1.792, 2.91, 7.814], [9.182, 0.542, 6.165], [5.764, 4.152, 10.68], [7.515, 2.267, 9.549], [9.522, 5.233, 7.575], [5.985, 2.677, 10.043], [2.466, 2.993, 10.395], [10.381, 8.952, 8.911], [7.81, 1.194, 6.662], [5.103, 0.162, 6.698], [3.623, 8.076, 7.244], [10.488, 3.454, 9.447], [8.124, 1.373, 10.721], [5.194, 0.178, 8.306], [0.514, 9.245, 5.641], [6.644, 5.122, 7.249], [0.252, 3.848, 5.749], [9.777, 5.136, 5.988], [2.858, 1.619, 11.171], [10.585, 2.941, 12.928], [8.309, 4.967, 5.266], [5.792, 2.163, 17.674], [5.862, 8.423, 21.543], [5.863, 5.704, 21.359], [2.365, 6.958, 22.94], [2.364, 5.704, 21.359], [7.703, 7.041, 19.351], [9.413, 5.844, 19.192], [5.86, 1.703, 22.932], [2.495, 2.115, 17.622], [4.11, 0.41, 23.297], [4.108, 4.51, 16.121], [7.611, 9.54, 21.829], [0.612, 4.295, 21.846], [2.359, 3.178, 21.55], [4.01, 8.51, 17.947], [7.608, 2.85, 23.366], [9.358, 1.703, 22.935], [9.361, 3.181, 21.554], [5.79, 9.801, 17.741], [4.107, 3.311, 18.027], [3.566, 10.448, 14.479], [7.61, 8.104, 23.363], [2.355, 0.454, 21.346], [9.365, 5.709, 21.365], [9.358, 0.456, 21.346], [2.363, 8.425, 21.542], [9.234, 9.495, 18.051], [0.609, 2.849, 23.368], [5.86, 0.452, 21.345], [6.038, 4.708, 17.707], [4.111, 4.293, 21.839], [2.398, 0.698, 19.188], [0.629, 4.563, 19.694], [5.865, 5.957, 19.33], [4.113, 8.106, 23.361], [2.284, 5.989, 19.231], [7.542, 3.328, 17.964], [0.715, 3.237, 17.915], [7.449, 9.815, 19.738], [4.181, 4.561, 19.643], [5.862, 6.956, 22.942], [0.697, 3.737, 15.831], [4.071, 7.09, 19.455], [8.653, 8.485, 13.867], [7.608, 0.408, 23.302], [4.115, 5.661, 23.314], [8.054, 3.086, 16.023], [5.544, 2.892, 14.567], [8.427, 0.34, 15.325], [4.112, 9.541, 21.825], [7.568, 4.534, 19.716], [2.931, 2.554, 14.503], [7.612, 5.661, 23.319], [4.097, 9.815, 19.651], [9.362, 8.427, 21.551], [0.696, 9.787, 19.633], [9.491, 0.576, 19.231], [5.862, 3.177, 21.547], [0.62, 5.662, 23.322], [2.358, 1.703, 22.933], [0.601, 1.848, 19.428], [5.831, 0.695, 19.202], [7.455, 8.589, 18.072], [5.801, 7.235, 17.711], [0.613, 9.543, 21.827], [0.607, 0.408, 23.302], [9.364, 6.96, 22.947], [0.652, 8.551, 17.869], [7.611, 4.295, 21.844], [9.392, 4.261, 17.893], [4.109, 2.85, 23.363], [0.616, 8.106, 23.361], [10.527, 9.226, 15.936], [8.112, 5.867, 15.167], [2.304, 7.309, 17.643], [2.488, 4.064, 15.286], [9.56, 7.066, 17.234], [9.163, 7.35, 15.352], [7.135, 2.051, 14.758], [7.4, 8.344, 15.962], [2.275, 5.289, 13.987], [10.557, 6.514, 14.301], [0.352, 0.948, 14.529], [5.516, 6.114, 13.792], [4.114, 1.843, 19.519], [4.295, 7.997, 15.83], [3.841, 8.743, 14.263], [5.752, 5.994, 15.828], [7.344, 9.478, 14.506], [7.432, 9.554, 11.773], [2.387, 9.813, 17.694], [6.168, 0.523, 14.21], [4.388, 1.576, 13.924], [1.108, 6.314, 11.85], [0.507, 7.092, 19.391], [9.519, 4.084, 14.382]]}, "run_times": ["melt and quench of 2 cells with the learned potential PET-MAD, 64 runs (168 atoms): 2,931 to 5,860 s each on 4 vCPUs (AMD EPYC).", "r²SCAN relaxation, 128 runs (168 atoms): 215 to 11,271 s each on 16 vCPUs (AMD EPYC, Intel Xeon).", "HSE06 single point, 4 runs (168 atoms): 455 to 694 s each on 16 vCPUs (AMD EPYC)."]}